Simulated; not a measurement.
{"formula": "La2AuSb4", "space_group": "P-4m2", "property": "electric field gradients and quadrupole couplings", "method": {"name": "r²SCAN+rVV10", "program": "dft", "known_error": "These runs use's own PAW data, which differ from the ground state's."}, "notes": ["The gradients are for atoms at rest. Vzz is the tensor's principal value of largest size. A coupling is the size of eQVzz/h, for the isotope's tabulated quadrupole moment Q (Stone, IAEA, INDC(NDS)-0833, 2021). A site's number counts its element's sites in the structure's order.", "Spin–orbit coupling is left out, which can move the gradients at and beside Au and Sb. In our tests it moved some heavy elements' by next to nothing, and Bi's in Bi₂Se₃ by over half."], "caution": "Some of these results are doubtful; see the notes after them.", "values": {"sites": {"La": {"Vzz_1e21_V_per_m2": -1.26, "asymmetry": 0.99, "isotope": "139La", "quadrupole_coupling_size_MHz": 6.28, "highest_NQR_line_MHz": 1.2}, "Au": {"Vzz_1e21_V_per_m2": 6.29, "asymmetry": 0.0, "Vzz_axis": "along c", "isotope": "197Au", "quadrupole_coupling_size_MHz": 83.1, "highest_NQR_line_MHz": 41.6}, "Sb1": {"Vzz_1e21_V_per_m2": -43.2, "asymmetry": 0.0, "isotope": "121Sb", "quadrupole_coupling_size_MHz": 568, "highest_NQR_line_MHz": 170}, "Sb2": {"Vzz_1e21_V_per_m2": -41.9, "asymmetry": 0.0, "isotope": "121Sb", "quadrupole_coupling_size_MHz": 550, "highest_NQR_line_MHz": 165}, "Sb3": {"Vzz_1e21_V_per_m2": -21.7, "asymmetry": 0.77, "isotope": "121Sb", "quadrupole_coupling_size_MHz": 284, "highest_NQR_line_MHz": 78.1}}}, "structure": {"cell": {"a": 4.492, "c": 10.004}, "sites": [["La", "2g", 0, 0.5, 0.2412], ["Au", "1a", 0, 0, 0], ["Sb", "1c", 0.5, 0.5, 0.5], ["Sb", "1d", 0, 0, 0.5], ["Sb", "2g", 0, 0.5, 0.8497]], "relaxed_in": "r²SCAN+rVV10", "starting_structure": "a calculated one from the Alexandria database"}, "ground_state": {"method": "r²SCAN+rVV10", "program": "dft", "energy_above_hull_meV_per_atom": 22, "magnetic_order": "none"}, "notes_on_the_results": {"notes": ["By Löwdin's projections in the DFT code, Au's d orbitals hold 9.59 electrons, and dxy + dx²−y² − (dxz + dyz)/2 − dz² is +0.01, with z along the axis of Vzz. These counts move charge from anions to cations, so they compare only between sites with like neighbours, and to about 0.03 electron. A positive imbalance makes Vzz more positive, but uneven p orbitals, which aren't counted, often outweigh it.", "The gradient at Au is less sure than the known error says. Those of linear gold(I) were 11 to 38% too small, and those of square-planar gold(III) up to 1.9 mm/s off, most of all where the measured one is near zero.", "At La, Sb1, Sb2 and Sb3, a coarser mesh of k-points may change the gradient by up to a quarter, or by 0.04 × 10²¹ V/m² where it is small.", "Where the asymmetry is near 1, Vzz's sign and axis say little."]}, "run_times": {"this_property": ["r²SCAN+rVV10 single point with electric field gradients (7 atoms, 1,960 k-points): 48 s on 4 vCPUs (Intel Xeon).", "r²SCAN+rVV10 single point with electric field gradients on a coarser k-mesh as a check (7 atoms, 968 k-points): 48 s on 4 vCPUs (Intel Xeon).", "r²SCAN+rVV10 single point (7 atoms, 432 k-points): 33 s on 4 vCPUs (AMD EPYC).", "Together these used 8.6 vCPU-minutes."]}}